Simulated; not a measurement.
{"series": "AlH(N(CH3)2)*, on the clean faces of conductors", "what_changes": "the face", "about": "These values are gathered from the members' own records, and the series may have further members that aren't given here. A pair of members is compared in the methods that have both. The methods disagree on it if two put it in opposite orders, each by more than any stated margin, and it's otherwise too close to tell if one is within that margin. Signs are counted likewise. A percentage is null where the mean size is within the margin. Agreement between methods doesn't show that they're right.", "quantities": [{"quantity": "the energy of Al(solid) + 2 CH4(g) + NH3(g) → AlH(N(CH3)2)* + 2 H2(g), in eV", "methods_and_checks": ["Plane-wave PAW DFT. rev-vdW-DF2 made the structures and vibrations, from starts that learned potentials proposed, and r²SCAN+rVV10, optB88-vdW and RPBE are single points on those structures. optB88-vdW is close kin to rev-vdW-DF2, so their agreement shows little, and RPBE has no dispersion, so it binds large fragments too weakly. A star marks what is adsorbed. Each fragment is alone in its cell on a clean face, where a film that grows is crowded and rough. Energies are electronic, with no zero-point energy unless they say so. Against 9 binding energies of H, O and small molecules on Ru, Rh and Ir, derived from measurements, the mean absolute error was 0.33 eV (29% of the mean size) in rev-vdW-DF2, 0.49 (43%) in r²SCAN+rVV10, 0.33 (29%) in optB88-vdW and 0.29 (25%) in RPBE. In rev-vdW-DF2, all of them were too strong. RPBE's error is mostly that of NH₃ and two alkanes, which it binds too weakly or not at all. In rev-vdW-DF2, 7 differences between them of over 0.2 eV (0.61 on average) were 25% off, and 100% had the right sign. So rev-vdW-DF2 missed our pass mark (0.2 eV and 25%, with differences under 50% off and 85% right in sign). Trends between faces are barely tested. No measured case had a halogen, a precursor or a large ligand, or was on Mo or a compound. In all 26 whole reactions that were checked against tabulated enthalpies (of metal halides, carbonyls and RuO₄), all four methods put the way from the gaseous precursor to the film too far uphill, by a mean 1.6 to 1.9 eV a molecule (47% to 57% of the mean size). Their spread doesn't show this error, and how it's shared among the steps is unknown."], "members": [{"member": "Al₃Sc(111)", "rev-vdW-DF2": 0.62, "r²SCAN+rVV10": 0.84, "optB88-vdW": 0.41, "RPBE": 1.8}, {"member": "Al₃Ta(110)", "rev-vdW-DF2": 0.52, "r²SCAN+rVV10": 0.69, "optB88-vdW": 0.36, "RPBE": 1.68}, {"member": "Al₃Ti(110)", "rev-vdW-DF2": 0.31, "r²SCAN+rVV10": 0.47, "optB88-vdW": 0.15, "RPBE": 1.45}, {"member": "CoAl(110)", "rev-vdW-DF2": -0.61, "r²SCAN+rVV10": -0.64, "optB88-vdW": -0.71, "RPBE": 0.33}, {"member": "D0₂₃-ZrAl₃(110)", "rev-vdW-DF2": 0.26, "r²SCAN+rVV10": 0.47, "optB88-vdW": 0.11, "RPBE": 1.41}, {"member": "IrAl(110)", "note": "It is 0.31 eV higher in rev-vdW-DF2 in the lowest pose found with no bond past the usual limit.", "rev-vdW-DF2": -0.88, "r²SCAN+rVV10": -0.98, "optB88-vdW": -0.96, "RPBE": 0.02}, {"member": "Mo(110)", "rev-vdW-DF2": -0.31, "r²SCAN+rVV10": -0.21, "optB88-vdW": -0.43, "RPBE": 1.17}, {"member": "Ni₂Al₃(10-11)", "rev-vdW-DF2": 0.25, "r²SCAN+rVV10": 0.41, "optB88-vdW": 0.05, "RPBE": 1.39}, {"member": "RhAl(110)", "rev-vdW-DF2": -0.45, "r²SCAN+rVV10": -0.45, "optB88-vdW": -0.55, "RPBE": 0.48}, {"member": "RuAl(100)", "rev-vdW-DF2": 0.36, "r²SCAN+rVV10": 0.68, "optB88-vdW": 0.17, "RPBE": 1.55}, {"member": "RuAl(110)", "rev-vdW-DF2": -0.74, "r²SCAN+rVV10": -0.74, "optB88-vdW": -0.85, "RPBE": 0.21}, {"member": "W(110)", "rev-vdW-DF2": -0.55, "r²SCAN+rVV10": -0.56, "optB88-vdW": -0.65, "RPBE": 0.93}, {"member": "γ-TiAl(110)", "rev-vdW-DF2": 0.21, "r²SCAN+rVV10": 0.35, "optB88-vdW": 0.05, "RPBE": 1.32}, {"member": "η₂-CuAl(001)", "rev-vdW-DF2": 0.17, "r²SCAN+rVV10": 0.39, "optB88-vdW": -0.09, "RPBE": 1.43}, {"member": "θ-CuAl₂(001)", "rev-vdW-DF2": 0.4, "r²SCAN+rVV10": 0.62, "optB88-vdW": 0.12, "RPBE": 1.54}, {"member": "θ-CuAl₂(101)", "rev-vdW-DF2": 0.63, "r²SCAN+rVV10": 0.71, "optB88-vdW": 0.46, "RPBE": 1.83}], "agreement": {"margin": 0.05, "all methods but RPBE": {"on_each_member's_sign": {"agree": 13, "disagree": 1, "too_close_to_tell": 2}, "on_each_pair's_order": {"agree": 105, "disagree": 0, "too_close_to_tell": 15}}, "all methods": {"on_each_member's_sign": {"agree": 7, "disagree": 6, "too_close_to_tell": 3}, "on_each_pair's_order": {"agree": 102, "disagree": 2, "too_close_to_tell": 16}}, "r²SCAN+rVV10 against rev-vdW-DF2": {"on_each_member's_sign": {"agree": 16, "disagree": 0}, "on_each_pair's_order": {"agree": 108, "disagree": 0, "too_close_to_tell": 12}, "mean_difference": 0.116, "mean_absolute_difference_as_percent_of_the_mean_size": 29.4, "mean_absolute_difference_in_changes_between_members_as_percent_of_their_mean_size": 23.0}, "optB88-vdW against rev-vdW-DF2": {"on_each_member's_sign": {"agree": 13, "disagree": 1, "too_close_to_tell": 2}, "on_each_pair's_order": {"agree": 109, "disagree": 0, "too_close_to_tell": 11}, "mean_difference": -0.159, "mean_absolute_difference_as_percent_of_the_mean_size": 35.1, "mean_absolute_difference_in_changes_between_members_as_percent_of_their_mean_size": 11.4}, "RPBE against rev-vdW-DF2": {"on_each_member's_sign": {"agree": 10, "disagree": 5, "too_close_to_tell": 1}, "on_each_pair's_order": {"agree": 108, "disagree": 1, "too_close_to_tell": 11}, "mean_difference": 1.15, "mean_absolute_difference_as_percent_of_the_mean_size": 252.4, "mean_absolute_difference_in_changes_between_members_as_percent_of_their_mean_size": 31.9}}}]}